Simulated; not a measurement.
{"formula": "ScZrIn2", "space_group": "Cmmm", "property": "magnetic ground state among collinear orders", "method": {"name": "r²SCAN", "program": "dft", "known_error": "On metals with no moment on V to Ni or in an f shell in our tests, it told rightly whether a magnet has a net moment or is an antiferromagnet in 4 of 7, gave moments to 7 of 18 that have no magnetic order, and made weak magnets' moments several times too large. Its competing phases and elements may have used any of our builds. Put on one zero, their energies agreed within 0.13 meV per atom in nine of ten, but about one magnetic run in fifty ended in another state."}, "notes": ["The moments are spins alone, and a site's is that within a sphere whose radius is about 0.4 of its atom's shortest bond.", "r²SCAN can give a metal moments that are too large, or that the real one lacks, and can choose the wrong order."], "caution": "Some of these results are doubtful; see the notes after them.", "structure": {"cell": {"a": 6.345, "b": 8.845, "c": 3.15}, "sites": [["Sc", "2a", 0, 0, 0], ["Zr", "2b", 0.5, 0, 0], ["In", "4f", 0.25, 0.25, 0.5]], "relaxed_in": "r²SCAN", "starting_structure": "a calculated one from the Alexandria database"}, "values": {"magnetic_order": "antiferromagnetic", "kind_of_order_is_decided_in_this_method": false, "net_moment_μB_per_formula_unit": 0.0, "site_moments_μB": {"Sc": [0.44, -0.44], "Zr": [0.25, -0.25]}, "list_of_orders": [{"order": "the ground state's order (spins opposed in none of the Sc–Sc pairs at 3.15 Å, none of the Sc–Zr pairs at 3.18 Å and half at 4.41 Å)", "energy_meV_per_magnetic_atom": -3.1}, {"order": "spins opposed in none of the Sc–Sc pairs at 3.15 Å, none of the Sc–Zr pairs at 3.18 Å and all at 4.41 Å", "energy_meV_per_magnetic_atom": -2.8}, {"order": "parallel spins", "energy_meV_per_magnetic_atom": 0}, {"order": "spins opposed in all of the Sc–Sc pairs at 3.15 Å, none of the Sc–Zr pairs at 3.18 Å and none at 4.41 Å (0.3 μB on Sc and 0.4 μB on Zr)", "energy_meV_per_magnetic_atom": 7.3}]}, "ground_state": {"method": "r²SCAN", "program": "dft", "energy_above_hull_meV_per_atom": 10}, "notes_on_the_results": {"notes": ["By their coarse meshes of k-points, the list's energies can be several meV off.", "Another structure of this formula, one from Alexandria in space group P4/mmm, lies 8 meV per atom below the crystal.", "The magnetic order is undecided, since the lowest states are too close to rank with confidence. One of them has a net moment of 0.9 μB per formula unit, and the values are for another. Spins are parallel out to 3.17 Å, and opposed in half of the Sc–Zr pairs at 4.42 Å and in none at 4.47 Å. The spins form (010) layers 4.4 Å apart, two up and two down.", "This is the lowest state found from 15 collinear starts. The list's distances and energies, per Sc or Zr atom, are from rougher runs with fewer k-points, on the structure relaxed from parallel spins. With the two compared states relaxed and with the full k-points, this state lies 3.3 meV per Sc or Zr atom below parallel spins. The list leaves out further states, from +7.6 up."]}}